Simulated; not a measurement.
{"formula": "Ni3TiSn2(PO4)6", "space_group": "R3", "property": "Bader charges", "method": {"name": "r²SCAN+U (U = 2.4 eV on Ni and 1.4 eV on Ti), with Bader's analysis of the density", "program": "our DFT code", "known_error": "In our tests on over 100 crystals, our DFT code's and VASP's mean charges of an element differed by 0.01 e in the median, and by about 0.3 e at most, in perchlorates, where our DFT code's match a calculation with all the electrons."}, "notes": ["Sites are numbered by element in the order of the structure's list, and are given only where an element's atoms differ by 0.05 e or more.", "A Bader charge is not an oxidation state: in a salt it's usually smaller, and in an alloy it also counts how the atoms share the space.", "Our own script averages the atoms' charges, and gives any maximum of the density on a bond between two like atoms of a non-metal or metalloid to those atoms.", "The values leave out spin–orbit coupling.", "The remaining notes are on the crystal's structure and ground state.", "In our tests on oxides of divalent Mn or Ni, the gap in r²SCAN with a U was mostly too narrow, by up to 1.8 eV.", "r²SCAN+U can choose the wrong magnetic order, or give one to a crystal that really has none."], "structure": {"cell": {"a": 8.617, "c": 20.288}, "sites": [["Ni", "3a", 0, 0, 0], ["Ni", "3a", 0, 0, 0.2044], ["Ni", "3a", 0, 0, 0.4971], ["Ti", "3a", 0, 0, 0.701], ["Sn", "3a", 0, 0, 0.3533], ["Sn", "3a", 0, 0, 0.8531], ["P", "9b", 0.0356, 0.3675, 0.2653], ["P", "9b", 0.038, 0.668, 0.7682], ["O", "9b", 0.003, 0.8347, 0.7763], ["O", "9b", 0.0141, 0.1812, 0.2821], ["O", "9b", 0.0151, 0.1975, 0.6594], ["O", "9b", 0.1251, 0.6682, 0.8317], ["O", "9b", 0.1331, 0.4537, 0.204], ["O", "9b", 0.1365, 0.6834, 0.7061], ["O", "9b", 0.162, 0.4918, 0.5913], ["O", "9b", 0.1614, 0.6704, 0.0908]], "relaxed_in": "r²SCAN+U (U = 2.4 eV on Ni and 1.4 eV on Ti)", "starting_structure": "a calculated one from the Alexandria database"}, "values": {"mean_charges_e": {"Ni": 1.45, "Ti": 2.45, "Sn": 2.68, "P": 3.89, "O": -1.48}, "charges_of_unlike_sites_e": {"O1": -1.44, "O2": -1.48, "O3": -1.41, "O4": -1.52, "O5": -1.52, "O6": -1.53, "O7": -1.47, "O8": -1.47}, "mean_basin_volumes_Å3": {"Ni": 8.8, "Ti": 7.0, "Sn": 11.0, "P": 2.9, "O": 14.9}}, "ground_state": {"method": "r²SCAN+U", "program": "our DFT code", "energy_above_hull_meV_per_atom": 98, "magnetic_order": "ferrimagnetic"}, "run_times": {"this_property": ["Our DFT code, r²SCAN+U single point with Bader charges (36 atoms, 108 k-points, spin-polarised): 89 s on 16 vCPUs (AMD EPYC)."]}}